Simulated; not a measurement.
{"formula": "PdAlF6", "space_group": "P-1", "property": "altermagnetism and spin splitting", "method": {"name": "r²SCAN", "program": "dft", "known_error": "Its classing of a given order agreed with a second analysis for all 137 antiferromagnets in our tests, so it is as sure as the calculated order and structure."}, "notes": ["These values belong to the calculated collinear order, which may well not be the real one, and another order would have others.", "In the calculated order, spins are opposed in all of the Pd–Pd pairs at 4.84 Å and in none at 4.89 Å. The real crystal's pattern can be another.", "The remaining notes are on the crystal's structure and ground state.", "r²SCAN can choose the wrong magnetic order, or give one to a crystal that really has none."], "caution": "The crystal's structure or ground state is in some doubt; see the notes after the results.", "values": {"is_altermagnet": false, "largest_spin_moment_within_a_sphere_μB": 0.65}, "structure": {"cell": {"a": 4.837, "b": 4.889, "c": 5.19, "alpha": 62.76, "beta": 89.71, "gamma": 61.13}, "sites": [["Pd", "1a", 0, 0, 0], ["Al", "1f", 0.5, 0, 0.5], ["F", "2i", 0.1251, 0.1398, 0.2571], ["F", "2i", 0.2571, 0.1453, 0.7368], ["F", "2i", 0.4195, 0.4438, 0.2759]], "relaxed_in": "r²SCAN", "starting_structure": "a calculated one from the Alexandria database"}, "ground_state": {"method": "r²SCAN", "program": "dft", "energy_above_hull_meV_per_atom": 74, "magnetic_order": "antiferromagnetic", "kind_of_order_is_decided_in_this_method": false}, "notes_on_the_results": {"notes": ["It isn't an altermagnet, since a translation takes one spin's atoms to the other's, which makes the two spins' bands the same at every k-point. None of the orders that were searched is one.", "The remaining notes are on the crystal's structure and ground state.", "The magnetic order is undecided, since the lowest states are too close to rank with confidence.", "The gap depends on the order: in r²SCAN and on the same k-points, another state, with a net moment of 1.0 μB per formula unit, has a gap that is 0.14 eV narrower.", "Without a U, the gap in r²SCAN of a compound with moments on an open d shell can be several times too narrow."]}}